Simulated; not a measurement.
{"formula": "Cs3(NH3)4F3", "space_group": "I-43d", "property": "Seebeck coefficient against doping and temperature", "of": {"carriers": "electrons"}, "method": {"name": "Boltzmann equation at a constant relaxation time, on r²SCAN's bands with spin–orbit coupling", "program": "The DFT code and BoltzTraP2 26.3.1", "known_error": "In our only tests with gaps over 1 eV in r²SCAN, on three oxides and TiCoSb, whose gaps reach 2.2 eV, it fell short of all 14 measured coefficients, typically by a third."}, "notes": ["BoltzTraP2 interpolated the bands from 26 k-points that symmetry leaves distinct, and misses further points near the edges by about 1 meV.", "Each mass is that of one parabolic band with as many electrons and the same conductivity or Seebeck coefficient.", "While one sign of carrier conducts, the coefficient depends on how the relaxation time changes with energy, and not on its length. The second set of values has scattering in proportion to the density of states, which in doped crystals missed measurements by more, nearly always falling short, and sometimes had the wrong sign.", "The highest power factor is sought among the dopings of 10¹⁷ to 10²¹ per cm³ that give the coefficient the carriers' own sign, and leave the Fermi level within 0.5 eV of the gap.", "Doping only moves the Fermi level in the static crystal's bands, which is crude at 10²¹ per cm³. Phonon drag and polarons are left out, and whether the crystal can be so doped or so heated isn't calculated.", "The remaining notes are on the crystal's structure and ground state.", "The gap in r²SCAN is typically 20 to 30% too narrow, by our tests."], "caution": "Some of these results are doubtful; see the notes after them.", "structure": {"cell": {"a": 10.267}, "sites": [["Cs", "12a", 0.375, 0, 0.25], ["N", "16c", 0.0968, 0.0968, 0.0968], ["H", "48e", 0.0195, 0.0591, 0.1471], ["F", "12b", 0.875, 0, 0.25]], "relaxed_in": "r²SCAN", "starting_structure": "a calculated one from the Materials Project"}, "values": {"net_doping_per_cm3": [1e+18, 1e+19, 1e+20, 1e+21], "seebeck_coefficient_microvolt_per_K": {"300 K": [-389, -199, -61, null], "600 K": [-478, -283, -112, null], "900 K": [-532, -335, -154, null]}, "seebeck_coefficient_with_scattering_by_density_of_states_microvolt_per_K": {"300 K": [-340, -158, -40, null], "600 K": [-430, -237, -77, null], "900 K": [-482, -286, -111, null]}, "conductivity_over_relaxation_time_1e18_per_ohm_m_s": {"300 K": [0.063, 0.62, 6.0, null], "600 K": [0.061, 0.61, 5.9, null], "900 K": [0.06, 0.59, 5.8, null]}, "fermi_level_above_the_conduction_band_bottom_eV": {"300 K": [-0.05, 0.02, 0.17, null], "600 K": [-0.16, -0.03, 0.16, null], "900 K": [-0.29, -0.1, 0.13, null]}, "conductivity_mass_in_electron_masses": {"300 K": [0.45, 0.45, 0.47, null], "600 K": [0.46, 0.46, 0.48, null], "900 K": [0.47, 0.47, 0.49, null]}, "seebeck_mass_in_electron_masses": {"300 K": [0.44, 0.44, 0.45, null], "600 K": [0.45, 0.45, 0.45, null], "900 K": [0.45, 0.45, 0.45, null]}, "highest_power_factor_over_relaxation_time_1e10_W_per_m_K2_s": {"300 K": 2.8, "600 K": 7.6, "900 K": 14}, "doping_at_that_power_factor_per_cm3": {"300 K": 3e+19, "600 K": 7e+19, "900 K": 1e+20}, "seebeck_coefficient_at_that_power_factor_microvolt_per_K": {"300 K": -128, "600 K": -137, "900 K": -133}, "gap_of_these_bands_eV": 5.7}, "ground_state": {"method": "r²SCAN", "program": "dft", "energy_above_hull_meV_per_atom": 0, "magnetic_order": "none"}, "notes_on_the_results": {"notes": ["The bands have a gap of 5.70 eV, against a gap of 5.71 eV without spin–orbit coupling.", "Within 0.3 eV of their bottom, the conduction bands have minima at Γ (one valley).", "A null Seebeck coefficient at one doping is where the Fermi level would lie over 0.5 eV beyond the gap, which wasn't calculated."]}, "run_times": {"this_property": ["r²SCAN+SOC single point with band energies, 3 runs (44 atoms, 3×3×3 k-mesh): from 18 s (bands at 10 k-points) to 39 s (bands at 8 k-points) on 16 vCPUs, summing to 87 s.", "BoltzTraP2, band interpolation and Boltzmann transport (44 atoms, 38 bands, 26 irreducible k-points): 7 s on 4 vCPUs (AMD EPYC).", "BoltzTraP2, band interpolation and search for valleys (44 atoms, 38 bands, 26 irreducible k-points): 3 s on 4 vCPUs (AMD EPYC).", "Together these used 24 vCPU-minutes."]}}